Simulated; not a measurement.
{"formula": "KrF2", "space_group": "P4_2/mnm", "property": "band gap", "method": {"name": "HSE06, without phonons or spin–orbit coupling, but for the values that name the coupling", "program": "dft", "known_error": "In our tests on crystals of molecules or rare-gas atoms, HSE06's gap was 2 to 4.6 eV narrower than our G₀W₀'s and 3.8 narrower than one measured band gap, though 0.3 above one edge of absorption."}, "notes": ["HSE06's band edges were sought on its k-mesh, at points where the ground state's bands lie at or near their edges, and where its own levels pointed to a narrower gap. So a place that symmetry doesn't fix is usually taken from those bands, and is only rough.", "Coordinates of k are in the reciprocal axes of the conventional cell.", "The remaining notes are on the crystal's structure and ground state.", "A real form can lie above another if it is made at high pressure or temperature. DFT can also misrank two forms, as r²SCAN puts rutile above anatase, and hcp Co above bcc."], "structure": {"cell": {"a": 4.481, "c": 5.732}, "sites": [["Kr", "2a", 0, 0, 0], ["F", "4f", 0.2998, 0.2998, 0]], "relaxed_in": "r²SCAN+rVV10", "starting_structure": "a calculated one from the Materials Project"}, "values": {"band_gap_eV": 4.77, "gap_type": "indirect", "valence_top_at": "Γ", "conduction_bottom_at": "near k = (0.26, 0.26, 0)", "least_direct_gap_eV": 5.04, "least_direct_gap_at": "near k = (0.23, 0.23, 0)", "band_gap_with_spin_orbit_eV": 4.77}, "ground_state": {"method": "r²SCAN+rVV10", "program": "dft", "energy_above_hull_meV_per_atom": 19, "band_gap_eV": 3.27, "magnetic_order": "none"}, "notes_on_the_results": {"notes": ["Spin–orbit coupling doesn't change the gap in r²SCAN on this structure, and so is taken not to change HSE06's.", "The remaining notes are on the crystal's structure and ground state.", "The crystal lies 19 meV per atom above another structure of this formula, a measured one (COD 4319839) in space group I4/mmm."]}, "run_times": {"this_property": ["HSE06 single point with band energies (6 atoms, 54 k-points, bands at 5 k-points): 10 s on 16 vCPUs (Intel Xeon).", "r²SCAN single point, 2 runs (6 atoms): 4 s (72 k-points) and 6 s (360 k-points) on 4 vCPUs (Intel Xeon).", "r²SCAN single point with band energies, 3 runs (6 atoms, 72 k-points): from 4 s (bands at 18 k-points) to 9 s (bands at 95 k-points) on 4 vCPUs (Intel Xeon), summing to 19 s.", "r²SCAN+SOC single point with band energies (6 atoms, 72 k-points, with a search for the band edges over many further k-points): 9 s on 16 vCPUs (Intel Xeon).", "Together these used 7.0 vCPU-minutes.", "Of these, the runs added for a study of the band edges with spin–orbit coupling (methods run: r²SCAN, r²SCAN+SOC) used 4.3 vCPU-minutes.", "A calculation may also rest on runs that weren't added for it."]}}